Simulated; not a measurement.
{"formula": "K2Pb2Ge2O7", "space_group": "P-3", "property": "large polarons", "method": {"name": "r²SCAN, by Fröhlich's model and Feynman's solution of it, from the band masses, the Born charges and the vibrations at Γ", "program": "dft", "known_error": "In our tests on six simple semiconductors and halides, the electrons' coupling lay within 20% of the value that follows from measurements in five (listed by Devreese, arXiv:cond-mat/0004497) and was half of it in CuCl (whose measured phonon we took from memory), and holes, edges of d or f bands and compounds of Pb, Bi or Po weren't tested."}, "notes": ["Spin–orbit coupling is left out. Where an edge is made of the levels of Pb, other than s levels, it can change that carrier's mass severalfold, and the other values change with the mass.", "Masses are in electron masses, at the polar phonons' energy from each band edge, and α is the Fröhlich coupling. The model leaves out short-range forces, which can trap a carrier whatever its α.", "Here k is in the reciprocal vectors of the cell that is given.", "The remaining notes are on the crystal's structure and ground state.", "The gap in r²SCAN is typically 20 to 30% too narrow, by our tests."], "caution": "Some of these results are doubtful; see the notes after them.", "structure": {"cell": {"a": 5.786, "c": 7.911}, "sites": [["K", "2d", "1/3", "2/3", 0.4241], ["Pb", "2d", "1/3", "2/3", 0.8816], ["Ge", "2c", 0, 0, 0.2255], ["O", "1a", 0, 0, 0], ["O", "6g", 0.1156, 0.3274, 0.708]], "relaxed_in": "r²SCAN", "starting_structure": "a calculated one from the Materials Project"}, "values": {"electron_frohlich_coupling": 3.2, "electron_polaron_binding_meV": 117, "electron_polaron_mass_m_e": 1.2, "hole_frohlich_coupling": 8.21, "hole_polaron_binding_meV": null, "hole_polaron_mass_m_e": null, "mean_longitudinal_polar_phonon_meV": 35}, "ground_state": {"method": "r²SCAN", "program": "dft", "energy_above_hull_meV_per_atom": 0, "magnetic_order": "none"}, "notes_on_the_results": {"notes": ["ε∞ is 3.48 and ε₀ is 10.9, and 1/ε∞ − 1/ε₀, as a mean over directions, is 0.192. The longitudinal polar modes that screen most lie between 7 and 99 meV. One mean stands for them only roughly.", "Electrons, at a point near k = (0.67, −0.33, 0.11): the conductivity mass is 0.57, and α uses ⟨√m⟩² = 0.59. Summed over the polar modes, α is 3.20, and with a mean phonon of 35 meV the length √(ħ/2mω) is 13.6 Å. The polaron is bound by 117 meV, and its mass is 1.2.", "Holes, at Γ: the conductivity mass is 3.0, and α uses ⟨√m⟩² = 3.8. Summed over the polar modes, α is 8.21, and with a mean phonon of 35 meV the length √(ħ/2mω) is 5.4 Å. The polaron is bound by 349 meV, and its mass is 350. With the band's anisotropy, the coupling is taken to add to the polaron's mass as α = 10.08 would in a round band. By direction and band, the masses run from about 1.5 to 7.6 or more, so one mass stands for them only roughly. The polaron's binding and mass count as no value, since so strongly coupled a carrier may well trap itself and hop, which a large polaron's model doesn't describe."]}, "run_times": {"this_property": ["r²SCAN DFPT Γ-point phonons, permittivity and Born charges with their ground state (13 atoms, 48 k-points, further k-points of its own for the field's response): 20 s on 16 vCPUs (AMD EPYC).", "r²SCAN single point with band energies, 2 runs (13 atoms, 48 k-points): 5 s (bands at 134 k-points) and 6 s (bands at 77 k-points) on 16 vCPUs (AMD EPYC).", "r²SCAN single point with band energies (13 atoms, 48 k-points, bands at 1 k-point): 7 s on 4 vCPUs (Intel Xeon).", "Together these used 8.7 vCPU-minutes."]}}